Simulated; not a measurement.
{"formula": "Sc2AuGa", "space_group": "P4/mmm", "property": "phonon-limited electrical resistivity", "method": {"name": "An attempt at harmonic phonons and their coupling to the electrons by linear response in r²SCAN, without spin–orbit coupling", "program": "dft", "known_error": "In our tests, several metals that have been made had an imaginary phonon in PBEsol, and of the 48 that didn't, three had one in r²SCAN."}, "structure": {"cell": {"a": 3.329, "c": 6.907}, "sites": [["Sc", "2g", 0, 0, 0.2499], ["Au", "1c", 0.5, 0.5, 0], ["Ga", "1d", 0.5, 0.5, 0.5]], "relaxed_in": "r²SCAN", "starting_structure": "a calculated one from the Alexandria database"}, "values": {"resistivity_300K_microohm_cm": null}, "ground_state": {"method": "r²SCAN", "program": "dft", "energy_above_hull_meV_per_atom": 23, "magnetic_order": "none"}, "notes_on_the_results": {"notes": ["No value is given. In r²SCAN it has an imaginary harmonic phonon, of 3.8i meV at q = (0.25, 0, 0.5) in the reciprocal axes of the cell that is given. The crystal may distort, or be held by its atoms' own motion, or the functional may be wrong. A mode this small can also come from too few k-points. In that phonon, Au has 45% of the atoms' mean square displacement, Sc 33% and Ga 21%. That displacement is 62% along c and 38% in the plane of a and b. Of the mean square motion between Au and its nearest neighbours (Sc), 7% is along the bonds and the rest across them. Spin–orbit coupling is left out, which may matter with Au."]}, "run_times": {"this_property": ["r²SCAN single point (4 atoms, 128 k-points): 6 s on 4 vCPUs (Intel Xeon).", "r²SCAN relaxation (4 atoms, 486 k-points, 5 steps): 14 s on 4 vCPUs (Intel Xeon).", "r²SCAN relaxation (4 atoms, 2,700 k-points, 6 steps): 12 s on 16 vCPUs (Intel Xeon).", "r²SCAN DFPT electron–phonon coupling with its ground state, Boltzmann resistivity and Eliashberg equations, stopped early after an imaginary phonon (4 atoms, 432 k-points, 16-point q-mesh): 55 s on 16 vCPUs (Intel Xeon).", "Together these used 19 vCPU-minutes."]}}